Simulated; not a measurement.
{"film": "amorphous In–Ga–Zn oxide (In:Ga:Zn = 2:1:1)", "defect": "one added F", "series": "Added F atoms in amorphous In–Ga–Zn oxide (In:Ga:Zn = 2:1:1), from site to site", "method": "Plane-wave PAW DFT in our DFT code, at the one k-point (¼, ¼, ¼) and at the film's own fixed lattice. r²SCAN found the structures, with the middle of a smooth cutoff at 330 eV in the searches and then at 540 eV. HSE06, DD-PBE0 and HISS are single points at those structures, at 510 eV. DD-PBE0 has 1/ε∞ = 0.267 of exact exchange, by the film's calculated ε∞, and HISS is a double range-separated hybrid. An even number of electrons was relaxed without spin, and then tested for a lower magnetic state in r²SCAN, but not in the hybrids. \"HSE06, relaxed\" is no single point, but has each structure converged again in HSE06. At each charge DFT relaxed starting structures about the site. Where a first round of those gave a form of the wanted sort, with an even number of electrons, a learned potential proposed more. The lowest form of that sort was taken, which needn't be the lowest in the cell. Where hops were searched, it then settled, step by step, into any lower minimum that it reaches with its charge kept, either over less than 0.2 eV or, if that minimum is no hop away, by a way no higher than its lowest hop. The film wasn't annealed about it. Only the ion F⁻ was searched, between the film's atoms or in the place of an O that it pushes out. The first starts lay within about 3.5 Å of the chosen O, and were followed wherever they relaxed to. A formation energy has the Fermi level at the same method's conduction edge, counts F from ½F₂ at rest, and has Kumagai and Oba's correction for a charge's images. The edges are from a 2×2×2 mesh through Γ. Electrons that spread over more than a quarter of the atoms are the band's, and give no value. Atoms' charges and spins, lengths and harmonic wavenumbers are r²SCAN's, the last with all but the defect's own atoms held. A free energy adds the ideal gases, those atoms' modes and an O₂'s spin states, less the chosen O's three modes for each O of the film that those atoms include or replace, and no other change in the film's vibrations or edges. To see whether the glass itself had relaxed, each of r²SCAN's forms was undone and relaxed, which can miss a gain. A form one hop away wasn't, and may include one. It's the end of a hop that was recorded, and others may end lower. In, Ga and Zn count as bonded to O, F or N within 2.65, 2.35 and 2.5 Å, and to Cl within 0.35 more. Two anions are bonded within 2.1 Å, or 2.3 with Cl. A metal's count of O leaves out an added O₂. Its bond to O is broken or made if it passes that length by 0.15 Å on both sides. Coordinates are in Å from the middle of the defect's anions, or from the O that has most of a lone hole, as are a form's distances to the chosen site and to other forms. The film's change leaves out any atom that is added or taken out, with its bonds.", "film's_making": "The film is modelled by 8 cubic, periodic and stoichiometric cells of 171 atoms, with no surface and no hydrogen of their own. A learned potential cooled each from a melt, at 10 K/ps from 1,900 to 700 K, at no pressure. r²SCAN relaxed the cells to zero pressure, though a cube keeps a shear stress of about 1 GPa, and aged them: it put a vacancy (neutral, and +2) or a proton at each O, or a hydride beside each metal atom, relaxed, undid that and relaxed again, and kept any form that was over 0.04 eV lower with no O–O or metal–metal bond. A wider search can still find lower ones. A sputtered or ALD film isn't made so, and its structure may differ.", "known_errors": "At 30 sites of ten such defects in three compositions, r²SCAN's search was repeated with up to twice the starts and other random shakes. Of their 55 forms, 51 kept their energy within 0.05 eV. The other four differed by 0.3 to 0.5 eV (20 to 35% of r²SCAN's mean gap), two each way, so a search can miss a lower form. In cells four times as large, relaxed again in r²SCAN at the lower cutoff and with no new search, 55 formation energies moved by 0.13 eV, and 39 levels by 0.12 (root mean squares; both about 9% of that gap). Those of charged added O, of two holes and of two trapped electrons moved by up to 0.5. At the same structures, 16 r²SCAN levels differed in VASP by 0.04 eV, and 47 formation energies by 0.08 (root mean squares; 3 and 6% of that gap).", "lab_check": "No energy or level of this defect in an amorphous film was compared with a measurement, so those and their trends with composition are unchecked. In crystals, the enthalpies of making ZnF₂ and GaF₃ from their metals' oxides and F₂, with O₂ given off, were compared with measured ones, at 298 K and with r²SCAN's harmonic modes. HSE06's were 2.5% off (0.05 eV for each F; a root mean square), within our bar of 0.2 eV, r²SCAN's and DD-PBE0's 3%, and HISS's 6%. HSE06's gap of amorphous InGaZnO₄ is 21% under measured ones, and DD-PBE0's and HISS's are 8 to 9% over.", "cell": {"atoms": "In36 Ga18 Zn18 O99", "side_Å": 13.0, "film's_density_g/cm³": 6.1}, "site": "cell 6, site 131, an O that was chosen at random, apart from its cell's others", "cell's_gap_eV": {"r²SCAN": 1.04, "HSE06": 2.12, "DD-PBE0": 2.97, "HISS": 3.05, "HSE06, relaxed": 2.19}, "calculated_static_permittivity_in_the_correction": 13.8, "charges": [{"charge": "−1", "starting_structures": "45", "it_is": "a fluoride ion", "its_anions": [{"atom": "F", "its_metals_(and_how_many_O_each_has)": "In at 2.26 Å (6 O), In at 2.44 Å (5 O), In at 2.47 Å (5 O)", "Bader_charge_e": -0.82}], "from_the_chosen_site_Å": 2.84, "film's_change": {"furthest_move": "O by 0.73 Å", "move_over_0.5_Å": "1 O"}, "atoms_within_3.5_Å_xyz": "F 0.00 0.00 0.00; In 2.04 -0.97 0.10; In -0.80 2.25 0.50; In -0.99 -2.00 1.07; O 0.30 -2.54 -0.48; O -0.94 -0.44 2.45; O 0.80 2.58 -0.89; O 1.93 -0.74 -2.03; O -1.90 1.83 -1.28; O 0.65 2.18 2.03; In 0.27 -1.78 -2.51; O 2.26 -0.40 2.08; O -2.89 -0.89 0.67; In -2.95 -0.04 -1.41; O 3.09 1.01 -0.44; Ga -2.60 0.27 2.17; In 2.07 1.31 -2.37; O -1.78 -1.52 -2.54; In 2.26 2.53 0.75", "its_own_atoms'_wavenumbers_cm⁻¹": [288, 239, 190], "formation_energy_eV": {"r²SCAN": -2.92, "HSE06": -2.84, "DD-PBE0": -3.24, "HISS": -3.49, "HSE06, relaxed": -2.88}, "of_which_the_images'_correction_in_r²SCAN_eV": 0.08, "to_add_for_a_free_energy_eV": {"against": "1 bar of F₂", "100 °C": 0.31, "250 °C": 0.43}}], "note_on_the_runs": "A run of rough relaxations has up to four, with the time of all and the steps of the longest.", "run_times": ["rough r²SCAN relaxations of a search, in our DFT code, 13 runs (171 to 172 atoms): 94 to 1,676 s each on 4 vCPUs (AMD EPYC, Intel Xeon).", "relaxations with a learned potential, and not DFT (172 atoms): 7 s on one shared H100.", "r²SCAN relaxation and single point, in our DFT code, 2 runs (171 to 172 atoms): 267 to 341 s each on 8 vCPUs (AMD EPYC, Intel Xeon).", "single points in HSE06, DD-PBE0, HISS, with the search for lower states, in our DFT code (172 atoms): 44 s on one H100.", "HSE06 relaxation and single point, in our DFT code (172 atoms): 31 s on one H100.", "r²SCAN force constants by finite differences, in our DFT code, 2 runs (171 to 172 atoms): 218 to 634 s each on 8 vCPUs (AMD EPYC, Intel Xeon).", "the molecule F₂ in each method, with its modes, in our DFT code (2 atoms): 270 s on 8 vCPUs (AMD EPYC).", "rough r²SCAN relaxations of a search, in our DFT code (171 atoms): 40 s on 8 vCPUs (AMD EPYC).", "single points in HSE06, DD-PBE0, HISS, with the search for lower states, in our DFT code (171 atoms): 41 s on one H200.", "HSE06 relaxation and single point, in our DFT code (171 atoms): 22 s on one H200.", "single points in r²SCAN, HSE06, DD-PBE0, HISS, with the search for lower states, in our DFT code (171 atoms): 135 s on one H200.", "single points in HSE06, with the search for lower states, in our DFT code (171 atoms): 36 s on one H200."]}